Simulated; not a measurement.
{"formula": "Ag2Au3Sn2", "space_group": "C2/m", "property": "plasma frequency and Fermi velocity", "method": {"name": "r²SCAN", "program": "The DFT code and BoltzTraP2 26.3.1", "known_error": "In our tests on 28 metals, its plasma frequencies missed the measured ones by 13% in the median and were mostly too high, most of all in the magnets Fe and FeSn, at 1.7 and 2.6 times the measured."}, "notes": ["BoltzTraP2 interpolated the bands from 3473 irreducible k-points. The sums over the Fermi surface are at 300 K, without spin–orbit coupling. The plasma frequency is Drude's, unscreened. All electrons are taken to have one mean free path λ, which isn't calculated. Correlations that make electrons heavier are left out."], "structure": {"cell": {"a": 11.701, "b": 3.851, "c": 6.673, "beta": 109.57}, "sites": [["Ag", "4i", 0.4179, 0, 0.2753], ["Au", "2a", 0, 0, 0], ["Au", "4i", 0.1182, 0, 0.4343], ["Sn", "4i", 0.3033, 0, 0.8208]], "relaxed_in": "r²SCAN", "starting_structure": "a calculated one from the Alexandria database"}, "values": {"plasma_frequency_eV": 6.05, "rms_fermi_velocity_1e5_m_per_s": 9.42, "resistivity_times_mean_free_path_1e-16_ohm_m2": 13.2, "lowest_plasma_frequency_eV": 5.54, "highest_plasma_frequency_eV": 6.3, "resistivity_times_mean_free_path_along_best_axis_1e-16_ohm_m2": 12.3, "resistivity_times_mean_free_path_along_worst_axis_1e-16_ohm_m2": 15.2}, "ground_state": {"method": "r²SCAN", "program": "dft", "energy_above_hull_meV_per_atom": 88, "magnetic_order": "none"}, "notes_on_the_results": {"notes": ["The plasma frequency is 6.30 eV along b, 6.27 at 14° from a and 5.54 at 14° from the normal to the ab plane, with a root mean square of 6.05. On their own k-mesh, these sums have 0.32 states per eV and atom at the Fermi level.", "The resistivity times λ is 12.3 × 10⁻¹⁶ Ω m² along b, 12.4 at 16° from a and 15.2 at 16° from the normal to the ab plane, with a harmonic mean of 13.2."]}, "run_times": {"this_property": ["r²SCAN single point with band energies, 9 runs (7 atoms, 300 k-points): from 10 s (bands at 144 k-points) to 19 s (bands at 1,157 k-points) on 16 vCPUs (AMD EPYC), summing to 2.2 min.", "BoltzTraP2, band interpolation and Boltzmann transport, 3 runs (7 atoms, 4 bands): from 12 s (1,102 irreducible k-points) to 13 s (396 irreducible k-points) on 4 vCPUs (AMD EPYC), summing to 38 s.", "BoltzTraP2, band interpolation and Boltzmann transport (7 atoms, 4 bands, 3,473 irreducible k-points): 32 s on 32 vCPUs (Intel Xeon).", "Together these used 54 vCPU-minutes."]}}